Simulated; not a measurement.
{"formula": "LuRh", "space_group": "Pm-3m", "property": "orbital make-up of the electronic states", "method": {"name": "r²SCAN, with Löwdin's projections of the states", "program": "our DFT code", "known_error": "In our tests on 61 crystals, our DFT code and VASP agreed within 0.05 eV on a centre and 1 point on a share nine times in ten, but another choice of orbitals often changes a share by 10 to 60% of itself, and typically moves a centre by 0.1 eV, or by 0.3 for an early metal's d and 0.7 for a metal's p."}, "notes": ["Our DFT code projects the states on free atoms' orbitals, made orthogonal by Löwdin's method, and our own script averages over energy, so counts and shares are approximate.", "A shell's centre is the mean energy of the middle 80% of its filled states, over all its element's atoms, and its marks are the means around their 10% and 90% points. Its count includes its share of the bonds, so a formally empty shell has one too.", "Energies are from the Fermi level, and states are counted down to −12 eV, or −17 for Lu 5d. A shell may have gaps between its marks, so its centre is a mean and needn't be a level. Weight in a distant band can pull a mark far out, and the centre too.", "Densities of states are of both spins, and are converged to about 5%, except beside narrow peaks and in dips. Those at the Fermi level are averaged over about 0.1 eV, so beside a steep edge they take in its tail.", "The rest of the states lies in shells that aren't named, such as most elements' outer s, or in no orbital, as between the atoms. Most metals' empty p shells aren't projected on, so their neighbours' counts and shares take in part of that weight.", "The d shell of Lu is wide enough to take in part of the neighbours' states, so its weight in the filled states and at the Fermi level can be too high.", "r²SCAN puts Lu's filled 4f levels too high, so their centre is too shallow.", "These states are calculated without spin–orbit coupling, which would split Lu 4f."], "values": {"filled_shells": {"Lu 5d": {"electrons_per_atom": 2.0, "centre_eV": -2.83, "lower_mark_eV": -4.3, "upper_mark_eV": -0.8}, "Lu 4f": {"electrons_per_atom": 14.0, "centre_eV": -4.6, "lower_mark_eV": -4.7, "upper_mark_eV": -4.5}, "Rh 4d": {"electrons_per_atom": 8.4, "centre_eV": -2.72, "lower_mark_eV": -4.0, "upper_mark_eV": -1.6}}, "states_at_the_fermi_level_per_eV_per_atom": 0.32, "mean_states_per_eV_per_atom_in_ranges_from_the_fermi_level": {"−1.5 to 0 eV": 0.39, "−0.3 to 0 eV": 0.26, "0 to 0.3 eV": 0.43, "0 to 1.5 eV": 0.58}, "shares_at_the_fermi_level_percent": {"Rh 4d": 46, "Lu 5d": 37, "the rest": 17}, "states_at_the_fermi_level_per_eV_per_atom_of_its_element": {"Lu 5d": 0.24, "Lu 4f": 0.001, "Rh 4d": 0.3}}, "structure": {"cell": {"a": 3.333}, "sites": [["Lu", "1a", 0, 0, 0], ["Rh", "1b", 0.5, 0.5, 0.5]], "relaxed_in": "r²SCAN", "starting_structure": "a measured one from the Crystallography Open Database"}, "ground_state": {"method": "r²SCAN", "program": "our DFT code", "energy_above_hull_meV_per_atom": 0, "magnetic_order": "none"}, "notes_on_the_results": {"notes": ["Within 1.5 eV of the Fermi level the density of states, per eV and atom and averaged over about 0.1 eV, is highest (0.71) at +1.30 eV. Within 1.5 eV of the Fermi level it is lowest (0.25) at −0.30 eV."]}, "run_times": {"this_property": ["Our DFT code, r²SCAN single point with density of states (2 atoms, 11×11×11 k-mesh, 20×20×20 k-mesh for the density of states): 9 s on 4 vCPUs (AMD EPYC)."]}}